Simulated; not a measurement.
{"title": "On bare MgO(100), one Mg atom takes 2 Cl and then 1 DME", "sort": "ligand addition", "process": "A model of a step in thermal atomic layer etching. Materials and reagents are varied systematically, so this pair needn't be a known or workable etch.", "surface": "bare MgO(100). The reacting atom is one of the top Mg atoms, chosen for its low coordination. It starts with 5 O as neighbours.", "notation": "Each energy is that of its equation's right side less the left, so it's negative where energy is released. What isn't in square brackets is a gas. DME is 1,2-dimethoxyethane.", "series": [{"series": "On oxides, a metal atom takes 2 Cl and then 1 DME", "what_changes": "the surface", "here": "bare MgO(100)"}, {"series": "On the (100) face of a rock-salt oxide, a metal atom takes 2 Cl and then 1 DME", "what_changes": "the compound", "here": "MgO"}, {"series": "On bare MgO(100), one Mg atom takes 2 Cl and then 1 of a neutral base", "what_changes": "the ligand", "here": "DME"}], "method": {"slab": "The slab was cut from the bulk crystal, with 3 planes, of which the lowest is held. Its back is bare and relaxed. For this record DFT relaxed all but the 32 held atoms of the slab's 96 (Mg₄₈O₄₈), in a periodic cell of 11.87 by 11.87 Å at 90° (1.41 nm²) that is 25 Å high.", "dft": "Plane-wave PAW DFT in our DFT code, with a cutoff of 570 eV (around which the plane waves fade out), the Γ point alone, Gaussian smearing of 0.02 eV and a dipole correction. Each gas is one molecule in a box, at the same cutoff. Structures were converged on r²SCAN+rVV10's own forces, to 0.03 eV/Å unless a doubt says otherwise, by our optimiser, in which a learned potential only chooses the next point. Each energy is then a single point with a search for lower electronic states, magnetic ones included. The values in HSE06-D3(BJ), rev-vdW-DF2, RPBE and ωB97M-V are such single points on r²SCAN+rVV10's structures, and not those methods' own minima or saddles. RPBE has no dispersion term, so can put a state that dispersion binds, as it does a large adsorbed molecule, far too high.", "search": "Each changed surface was searched with the potential PET-MAD-S 1.6, learned from r²SCAN without spin, with D3(BJ) added, in 528 to 864 relaxations from random starts, short hot dynamics, ligands placed anew, hops of anions and hops of protons. Only forms in which every ligand is whole and bonded to the reacting atom, and no other metal atom has moved by over 1.6 Å, were counted. Those counts include a deeper search, from new starts and with more moves of anions, for the surface with 2 Cl on its Mg atom and 2 H on its O atoms, the surface with 2 Cl and 1 DME on its Mg atom and 2 H on its O atoms and the surface without its Mg atom and with 2 H in its place. Some of its starts had the Cl and OH where other ligands' searches had put them. The vacancy was also searched without the limit on moves, which gained 0.1 eV at most. Molecules' shapes and spins were searched with the learned potential OrbMol-v2. DFT relaxed the lowest one or few of each, and its own lowest is given. A lower form may exist.", "crystal": "The bulk crystal is MgO in the space group Fm-3m, relaxed in r²SCAN+rVV10, with a 8×8×8 mesh of k-points."}, "known_errors": ["This sort of step hasn't been checked against measurements on surfaces.", "A search with twice the effort and another seed led DFT to a form of one of the changed surfaces over 0.1 eV lower in 11 of 46 repeated cases (by up to 1.33 eV). Those repeats were made without any deeper search. On halides, slabs with 1.5 to 2.1 times the atoms changed 12 cases' energies by 0.076 eV on average (2.1% of their mean size), and by at most 0.22. VASP, on the same structures and where it found the same total moments, changed 26 cases' energies by 0.035 eV on average (1.3% of their mean size), and by at most 0.18. A finer k-mesh changed 24 cases' energies by 0.007 eV on average (0.2% of their mean size), and by at most 0.08.", "With two or more ligands on the atom, one search alone can miss a far lower form. ", "Molecules and crystals passed our check of the changes between like cases, against measured or tabulated enthalpies, which include the vibrations that these energies lack. r²SCAN+rVV10's mean errors, with their shares of the enthalpies' mean size, were 0.17 eV (5%) for 19 sublimations of halides, 0.10 eV (9%) for 13 gaseous dimers and adducts, 0.31 eV (33%) for 9 gas reactions that each exchange two to four F for Cl (half of it from InF₃ alone) and 0.33 eV (35%) for 4 reactions that form gaseous acetylacetonates. In the first two groups its values mostly lie above the enthalpies. On r²SCAN+rVV10's structures the four shares were 4, 8, 50 and 52% in HSE06-D3(BJ); 11, 10, 39 and 46% in rev-vdW-DF2; 43, 42, 41 and 53% in RPBE; 4, 5, 35 and 24% in ωB97M-V.", "Energies are electronic ones, extrapolated to no smearing, with no zero-point, thermal or entropy terms and no spin–orbit coupling. They hold for this slab and coverage, and the slab's size wasn't varied for this case.", "These are differences between minima. No barrier was calculated, nor any decomposition of the ligands, and each gas is the one written molecule, though some would condense or form larger ones."], "values": [{"quantity": "energy to take up the last ligand", "definition": "[the surface with 2 Cl on its Mg atom and 2 H on its O atoms] + DME → [the surface with 2 Cl and 1 DME on its Mg atom and 2 H on its O atoms]", "eV": {"r²SCAN+rVV10": -1.31, "HSE06-D3(BJ)": -1.33, "rev-vdW-DF2": -1.08, "RPBE": 0.19, "ωB97M-V": -1.38}, "agreement": "The 4 methods with dispersion agree on the sign, and span 0.30 eV, or 23% of r²SCAN+rVV10's value. RPBE, without dispersion, has the opposite sign to r²SCAN+rVV10."}, {"quantity": "energy for the atom to leave with its ligands", "definition": "[the surface with 2 Cl and 1 DME on its Mg atom and 2 H on its O atoms] → [the surface without its Mg atom and with 2 H in its place] + MgCl₂(DME)", "eV": {"r²SCAN+rVV10": 2.84, "HSE06-D3(BJ)": 3.37, "rev-vdW-DF2": 2.41, "RPBE": 0.73, "ωB97M-V": 2.83}, "agreement": "The 4 methods with dispersion agree on the sign, and span 0.96 eV, or 34% of r²SCAN+rVV10's value. RPBE, without dispersion, has the same sign as r²SCAN+rVV10."}, {"quantity": "energy of the whole removal from this site", "definition": "[the starting surface] + 2 HCl + DME → [the surface without its Mg atom and with 2 H in its place] + MgCl₂(DME)", "eV": {"r²SCAN+rVV10": -0.84, "HSE06-D3(BJ)": -0.52, "rev-vdW-DF2": -0.65, "RPBE": -0.42, "ωB97M-V": -0.8}, "agreement": "The 4 methods with dispersion agree on the sign, and span 0.32 eV, or 38% of r²SCAN+rVV10's value. RPBE, without dispersion, has the same sign as r²SCAN+rVV10."}, {"quantity": "energy of the whole removal from the bulk crystal", "definition": "[one Mg atom's share of the bulk crystal] + 2 HCl + DME → MgCl₂(DME) + H₂O", "eV": {"r²SCAN+rVV10": -0.39, "HSE06-D3(BJ)": -0.16, "rev-vdW-DF2": -0.39, "RPBE": -0.64, "ωB97M-V": -0.41}, "agreement": "The 4 methods with dispersion agree on the sign, and span 0.25 eV, or 64% of r²SCAN+rVV10's value. RPBE, without dispersion, has the same sign as r²SCAN+rVV10."}], "notes": ["In the search for the surface with 2 Cl on its Mg atom and 2 H on its O atoms, the learned potential met a form 0.20 eV below its own lowest, in which a ligand was no longer bonded to the reacting atom, and which DFT didn't calculate. That form was passed over, so the state may be metastable.", "In the search for the surface with 2 Cl and 1 DME on its Mg atom and 2 H on its O atoms, the learned potential met a form 0.49 eV below its own lowest, in which a ligand was no longer bonded to the reacting atom, and which DFT didn't calculate. That form was passed over, so the state may be metastable."], "states": {"about": "All of these are r²SCAN+rVV10's, unless a key names another method. An atom's number is its place in the cell, and a bonded neighbour is any atom within about 1.3 times the sum of the covalent radii. A slab's gap and edges are those of the whole thin slab at its k-points, surface states and underside included, so they aren't the material's own. Where a molecule has no bound empty level, its LUMO is a state of its box. The dipole is the whole cell's, and is positive where its positive end is on top. Numbers differ from state to state. Positions are those of the reacting atom, its ligands and their bonded neighbours, or of the atoms around a vacancy, with the vacuum along +z.", "each": [{"state": "the starting surface", "formula": "Mg₄₈O₄₈", "bonded_neighbours_Å": {"Mg74": "O58 2.08, O90 2.10, O89 2.10, O85 2.10, O86 2.10"}, "bonds_that_tie_it_to_the_surface_Å": {"Mg74": [2.08, 2.1, 2.1, 2.1, 2.1]}, "bader_charges_e": {"Mg74": 1.74}, "gap_eV": {"r²SCAN+rVV10": 4.09, "HSE06-D3(BJ)": 4.89}, "band_edges_from_the_vacuum_eV": {"r²SCAN+rVV10": {"highest_filled": -5.45, "lowest_empty": -1.36}, "HSE06-D3(BJ)": {"highest_filled": -6.1, "lowest_empty": -1.22}}, "dipole_e_Å": 0.0, "positions_Å": "O58 5.91 2.96 8.12; Mg74 5.91 2.96 10.20; O85 4.43 1.48 10.24; O86 4.43 4.44 10.24; O89 7.40 1.48 10.24; O90 7.40 4.44 10.24"}, {"state": "the surface with 2 Cl on its Mg atom and 2 H on its O atoms", "formula": "Mg₄₈H₂O₄₈Cl₂", "bonded_neighbours_Å": {"Mg74": "O89 1.98, O85 1.99, Cl99 2.37, Cl100 2.37", "H97": "O90 0.98", "H98": "O86 0.98"}, "bonds_that_tie_it_to_the_surface_Å": {"Mg74": [1.98, 1.99]}, "ligands'_bonds_to_metal_atoms_Å": ["Cl: Cl99–Mg74 2.37", "Cl: Cl100–Mg73 2.51, Cl100–Mg74 2.37"], "rise_from_its_starting_place_Å": 1.2, "bader_charges_e": {"Mg74": 1.72, "Cl99": -0.81, "Cl100": -0.89, "sum over the ligands": -1.69}, "gap_eV": {"r²SCAN+rVV10": 4.16, "HSE06-D3(BJ)": 4.97}, "dipole_e_Å": -0.8}, {"state": "the surface with 2 Cl and 1 DME on its Mg atom and 2 H on its O atoms", "formula": "Mg₄₈C₄H₁₂O₅₀Cl₂", "other_starts_relaxed_by_dft_lie_higher_by_eV": [0.02, 0.3, 0.32], "bonded_neighbours_Å": {"Mg74": "O89 1.99, O90 2.04, O105 2.37, Cl98 2.46, Cl99 2.55", "H97": "O86 0.98", "H100": "O85 0.98"}, "bonds_that_tie_it_to_the_surface_Å": {"Mg74": [1.99, 2.04]}, "ligands'_bonds_to_metal_atoms_Å": ["Cl: Cl98–Mg74 2.46, Cl98–Mg75 3.00", "Cl: Cl99–Mg73 2.64, Cl99–Mg74 2.55", "DME: O101–Mg66 2.34, O105–Mg74 2.37, O105–Mg78 2.28"], "rise_from_its_starting_place_Å": 1.17, "bader_charges_e": {"Mg74": 1.75, "Cl98": -0.83, "Cl99": -0.85, "O101": -1.16, "O105": -1.19, "sum over the ligands": -1.77}, "gap_eV": {"r²SCAN+rVV10": 4.15, "HSE06-D3(BJ)": 4.97}, "band_edges_from_the_vacuum_eV": {"r²SCAN+rVV10": {"highest_filled": -5.53, "lowest_empty": -1.38}, "HSE06-D3(BJ)": {"highest_filled": -6.23, "lowest_empty": -1.27}}, "dipole_e_Å": -0.05, "positions_Å": "Mg66 11.82 2.95 10.31; Mg73 6.01 -0.06 10.33; Mg74 6.68 2.90 11.37; Mg75 5.98 5.96 10.27; Mg78 9.01 2.97 10.17; O85 4.24 1.46 10.36; O86 4.24 4.50 10.27; O89 7.50 1.47 10.26; O90 7.45 4.45 10.29; H97 4.56 4.38 11.20; Cl98 5.57 4.51 12.87; Cl99 5.86 0.94 12.77; H100 4.55 1.46 11.29; O101 11.70 2.87 12.64; C102 12.98 3.16 13.23; C103 10.83 2.33 13.63; C104 9.44 2.01 13.11; O105 8.79 3.10 12.43; C106 8.92 4.35 13.12; H107 13.51 2.23 13.45; H108 12.85 3.74 14.14; H109 13.53 3.75 12.50; H110 11.24 1.38 14.02; H111 10.78 3.03 14.47; H112 9.49 1.21 12.38; H113 8.83 1.70 13.96; H114 8.22 5.04 12.65; H115 8.61 4.23 14.17; H116 9.94 4.71 13.05"}, {"state": "DME", "formula": "C₄H₁₀O₂", "bader_charges_e": {"O5": -1.12}}, {"state": "the surface without its Mg atom and with 2 H in its place", "formula": "Mg₄₇H₂O₄₈", "other_starts_relaxed_by_dft_lie_higher_by_eV": [0.28], "bonded_neighbours_Å": {"H96": "O84 0.97", "H97": "O89 0.97", "O89": "H97 0.97, Mg78 2.12, Mg42 2.19, Mg74 2.20, Mg77 2.20", "O84": "H96 0.97, Mg69 2.12, Mg37 2.19, Mg70 2.20, Mg73 2.20", "O58": "Mg10 2.01, Mg42 2.04, Mg37 2.04, Mg38 2.06, Mg41 2.06", "O88": "Mg76 2.01, Mg73 2.05, Mg77 2.05, Mg41 2.10", "O85": "Mg71 2.01, Mg70 2.05, Mg74 2.05, Mg38 2.10"}, "gap_eV": {"r²SCAN+rVV10": 3.96, "HSE06-D3(BJ)": 4.78}, "dipole_e_Å": 0.04, "positions_Å": "O58 5.91 2.96 8.05; O84 4.41 1.46 10.28; O85 4.33 4.55 10.27; O88 7.50 1.37 10.27; O89 7.42 4.46 10.28; H96 5.07 2.12 10.54; H97 6.75 3.80 10.54"}, {"state": "MgCl₂(DME)", "formula": "MgC₄H₁₀O₂Cl₂", "other_starts_relaxed_by_dft_lie_higher_by_eV": [0.07], "bonded_neighbours_Å": {"Mg1": "O4 2.08, O8 2.10, Cl3 2.23, Cl2 2.24"}, "bader_charges_e": {"Mg1": 1.73, "Cl2": -0.87, "Cl3": -0.87, "O4": -1.19, "O8": -1.18}, "homo_lumo_gap_eV": {"r²SCAN+rVV10": 5.99, "HSE06-D3(BJ)": 6.33}, "positions_Å": "Mg1 7.95 7.92 10.10; Cl2 8.76 6.32 11.44; Cl3 6.13 9.20 9.93; O4 8.34 7.41 8.12; C5 7.28 7.27 7.17; C6 9.47 8.13 7.60; C7 10.44 8.31 8.74; O8 9.72 8.99 9.78; C9 10.55 9.30 10.91; H10 6.49 6.70 7.65; H11 6.90 8.26 6.89; H12 7.65 6.73 6.29; H13 9.13 9.10 7.22; H14 9.93 7.55 6.79; H15 10.79 7.35 9.12; H16 11.29 8.92 8.42; H17 10.93 8.37 11.36; H18 9.93 9.82 11.63; H19 11.38 9.94 10.59"}, {"state": "HCl", "formula": "HCl", "bonded_neighbours_Å": {"H1": "Cl2 1.28"}, "bader_charges_e": {"H1": 0.29, "Cl2": -0.29}}, {"state": "H₂O", "formula": "H₂O", "bonded_neighbours_Å": {"H1": "O2 0.96"}, "bader_charges_e": {"H1": 0.57, "O2": -1.14}}]}, "run_times": ["r²SCAN+rVV10 relaxation in our DFT code, with the learned potential PET-MAD choosing the steps, 10 runs (96 to 116 atoms): 30 to 123 s each on 16 vCPUs (AMD EPYC, Intel Xeon).", "r²SCAN+rVV10 single point in our DFT code, with a search for lower electronic states, 10 runs (96 to 116 atoms): 42 to 235 s each on 16 vCPUs (AMD EPYC, AMD EPYC 9755, Intel Xeon).", "search for low forms with the learned potential PET-MAD and D3(BJ), 19 runs (97 to 124 atoms): 858 to 2,909 s each on 16 vCPUs (AMD EPYC, Intel Xeon).", "search for low forms with the learned potential PET-MAD and D3(BJ) (96 atoms): 1,757 s on 32 vCPUs (AMD EPYC).", "rev-vdW-DF2 single point in our DFT code, with a search for lower electronic states, 5 runs (96 to 116 atoms): 24 to 119 s each on 16 vCPUs (AMD EPYC, AMD EPYC 9755, Intel Xeon).", "RPBE single point in our DFT code, with a search for lower electronic states, 5 runs (96 to 116 atoms): 19 to 72 s each on 16 vCPUs (AMD EPYC, Intel Xeon, Intel Xeon 6975P-C).", "HSE06-D3(BJ) single point in our DFT code, with a search for lower electronic states, 2 runs (96 to 116 atoms): 13 to 16 s each on one H100.", "ωB97M-V single point in our DFT code, with a search for lower electronic states, 3 runs (96 to 97 atoms): 21 to 29 s each on one H200.", "HSE06-D3(BJ) single point in our DFT code, with a search for lower electronic states (100 atoms): 380 s on 16 vCPUs (Intel Xeon).", "ωB97M-V single point in our DFT code, with a search for lower electronic states (100 atoms): 949 s on 16 vCPUs (AMD EPYC).", "ωB97M-V single point in our DFT code, with a search for lower electronic states (116 atoms): 27 s on one H100.", "search for a molecule's low forms with the learned potential OrbMol-v2, 4 runs (2 to 19 atoms): 8 to 36 s each on 8 vCPUs (AMD EPYC, Intel Xeon).", "r²SCAN+rVV10 relaxation of a molecule in our DFT code, with the learned potential OrbMol-v2 choosing the steps, 5 runs (2 to 19 atoms): 13 to 48 s each on 16 vCPUs (AMD EPYC, Intel Xeon).", "r²SCAN+rVV10 single point of a molecule in our DFT code, with a search for lower electronic states, 5 runs (2 to 19 atoms): 32 to 173 s each on 8 vCPUs (AMD EPYC, Intel Xeon).", "rev-vdW-DF2 single point of a molecule in our DFT code, with a search for lower electronic states, 4 runs (2 to 19 atoms): 18 to 63 s each on 8 vCPUs (AMD EPYC).", "RPBE single point of a molecule in our DFT code, with a search for lower electronic states, 4 runs (2 to 19 atoms): 9 to 67 s each on 8 vCPUs (AMD EPYC, Intel Xeon).", "HSE06-D3(BJ) single point of a molecule in our DFT code, with a search for lower electronic states (16 atoms): 13 s on one H200.", "ωB97M-V single point of a molecule in our DFT code, with a search for lower electronic states (16 atoms): 20 s on one H200.", "HSE06-D3(BJ) single point in our DFT code, with a search for lower electronic states, 2 runs (97 atoms): 15 to 19 s each on one H200.", "HSE06-D3(BJ) single point of a molecule in our DFT code, with a search for lower electronic states (19 atoms): 62 s on 16 vCPUs (Intel Xeon).", "ωB97M-V single point of a molecule in our DFT code, with a search for lower electronic states (19 atoms): 133 s on 16 vCPUs (AMD EPYC).", "HSE06-D3(BJ) single point of a molecule in our DFT code, with a search for lower electronic states, 2 runs (2 to 3 atoms): 17 to 20 s each on 8 vCPUs (AMD EPYC).", "ωB97M-V single point of a molecule in our DFT code, with a search for lower electronic states, 2 runs (2 to 3 atoms): 60 to 66 s each on 8 vCPUs (AMD EPYC).", "r²SCAN+rVV10 single point of the bulk crystal in our DFT code, with a search for lower electronic states (2 atoms): 5 s on 16 vCPUs (AMD EPYC).", "rev-vdW-DF2 single point of the bulk crystal in our DFT code, with a search for lower electronic states (2 atoms): 4 s on 16 vCPUs (AMD EPYC).", "RPBE single point of the bulk crystal in our DFT code, with a search for lower electronic states (2 atoms): 4 s on 16 vCPUs (AMD EPYC).", "HSE06-D3(BJ) single point of the bulk crystal in our DFT code, with a search for lower electronic states (2 atoms): 14 s on one H200.", "ωB97M-V single point of the bulk crystal in our DFT code, with a search for lower electronic states (2 atoms): 16 s on one H100."]}